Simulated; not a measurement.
{"formula": "K2NiVS4", "space_group": "Fddd", "property": "relaxed structure and formation energy", "method": {"name": "r²SCAN", "program": "dft", "known_error": "On compounds other than oxides and halides in our tests, it missed measured formation enthalpies by 0.06 eV per atom and volumes by 1.6% on average. Its competing phases and elements may have used any of our builds. Put on one zero, their energies agreed within 0.13 meV per atom in nine of ten, but about one magnetic run in fifty ended in another state."}, "notes": ["A learned potential took the relaxation's first steps, and DFT finished it. No distortion of lower symmetry was looked for, except any that an order of spins or orbitals brings, so the crystal may be unstable against one.", "The hull is built from a list of measured and predicted phases of these elements, in the same method. Most of those were relaxed by a learned potential and then loosely by DFT, which in a few left the potential's cell as it was.", "In our tests the cohesive energies of 22 transition metals missed by 0.4 eV per atom on average, and a compound carries its elements' errors in proportion.", "r²SCAN's large moments can open a gap in a chalcogenide or pnictide of Fe, Co or Ni that is really a metal, as FeSe is, though a real gap may also be over twice as wide.", "r²SCAN can choose the wrong magnetic order, or give one to a crystal that really has none."], "caution": "Some of these results are doubtful; see the notes after them.", "values": {"formation_energy_eV_per_atom": -1.188, "energy_above_hull_meV_per_atom": 0, "cohesive_energy_eV_per_atom": 4.04, "band_gap_eV": 0.44, "gap_is_direct": false, "least_direct_gap_eV": 0.52, "density_g_per_cm3": 2.66, "volume_Å3_per_atom": 24.63, "magnetic_order": "ferromagnetic", "kind_of_order_is_decided_in_this_method": false, "net_moment_μB_per_formula_unit": 1.0, "dimensions_of_bonding": 3, "is_polar": false, "nearest_neighbours_Å": {"V–S": 2.17, "Ni–S": 2.24, "K–S": 3.31}, "neighbours": {"K": "8 S at 3.31 to 3.48 Å", "Ni": "4 S at 2.24 Å and 2 V at 2.69 Å [NiS₄ tetrahedron, angles 103 to 113°]", "V": "4 S at 2.17 Å and 2 Ni at 2.69 Å [VS₄ tetrahedron]", "S": "1 V at 2.17 Å, 1 Ni at 2.24 Å (V–S–Ni 75°) and 4 K at 3.31 to 3.48 Å"}, "shortest_distances_of_other_pairs_Å": {"K–Ni": 3.85, "K–V": 3.85}, "lowest_mixture_of_other_formulas": [{"formula": "K3VS4", "space_group": "Pnma", "share_of_atoms": 0.5, "formation_energy_eV_per_atom": -1.391, "structure_is_from": "the Materials Project"}, {"formula": "KNi2VS4", "space_group": "Ama2", "share_of_atoms": 0.5, "formation_energy_eV_per_atom": -0.969, "structure_is_by_analogy": true}], "energy_above_that_mixture_meV_per_atom": -8}, "structure": {"origin_choice": 2, "cell": {"a": 5.375, "b": 12.843, "c": 22.831}, "sites": [["K", "16g", 0.125, 0.125, 0.4466], ["Ni", "8a", 0.125, 0.125, 0.125], ["V", "8b", 0.125, 0.125, 0.625], ["S", "32h", 0.114, 0.2786, 0.9291]], "relaxed_in": "r²SCAN", "before_relaxation": {"source": "a guess, made by putting other elements into another crystal's structure, and relaxing or resizing it with learned potentials", "space_group": "Fddd", "origin_choice": 2, "cell": {"a": 5.317, "b": 12.987, "c": 22.898}, "sites": [["K", "16g", 0.125, 0.125, 0.4446], ["Ni", "8a", 0.125, 0.125, 0.125], ["V", "8b", 0.125, 0.125, 0.625], ["S", "32h", 0.1175, 0.2794, 0.9288]]}}, "notes_on_the_results": {"notes": ["Through its 4 S, Ni shares edges with 2 V. Through its 4 S, V shares edges with 2 Ni. That count leaves out K.", "The formation energy is relative to bcc K, ferromagnetic fcc Ni, bcc V and orthorhombic S₈.", "Another structure of this formula, one from Alexandria in space group Fddd too but with its atoms arranged differently, lies 6 meV per atom above the crystal.", "The relaxed crystal is itself among the listed phases, one built by analogy with a form of K₂NiCrS₄.", "The magnetic order is undecided, since the lowest states are too close to rank with confidence.", "A distortion to a lower symmetry shifts atoms by up to 0.05 Å, which is averaged out in the structure that is given.", "The band gap is indirect, from the zone-boundary point k = (0.5, 0.5, 0.5) to the zone-boundary point k = (0, 1, 1). Both edges of the gap belong to the minority spin. The least direct gap within one spin lies at the zone-boundary point k = (0.5, 0.5, 0.5). Here k is in the reciprocal axes of the conventional cell."]}, "run_times": {"relaxation_and_ground_state": ["The learned potential PET-OMat, first guess at the structure, which DFT may not use (16 atoms): 6 s on 4 vCPUs (AMD EPYC).", "r²SCAN single point, 4 runs (16 atoms): from 13 s (48 k-points, light settings) to 40 s (30 k-points, spin-polarised) on 4 vCPUs (Intel Xeon), summing to 1.8 min.", "r²SCAN single point, 14 runs (spin-polarised): from 7 s (32 atoms, 24 k-points, light settings) to 2.5 min (32 atoms, 80 k-points) on 16 vCPUs, summing to 9.6 min.", "r²SCAN relaxation, 4 runs (spin-polarised): from 26 s (16 atoms, 81 k-points, 5 steps) to 6.9 min (32 atoms, 80 k-points, 7 steps) on 16 vCPUs (Intel Xeon), summing to 13 min.", "r²SCAN single point with band energies, 3 runs (16 atoms, 120 k-points, spin-polarised): from 44 s (bands at 30 k-points) to 87 s (bands at 81 k-points) on 16 vCPUs (Intel Xeon), summing to 3.3 min.", "Together these used 7.0 vCPU-hours."]}}